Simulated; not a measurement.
{"formula": "LuVO4", "space_group": "I4_1/amd", "property": "lattice thermal conductivity", "of": {"temperature_K": 300}, "method": {"name": "the phonons' Boltzmann equation with three-phonon, four-phonon and isotope scattering, and wave-like tunnelling between branches, on forces from r²SCAN", "program": "The DFT code, phono3py 4.13 and FourPhonon 1.3, with our own scripts for the force constants", "known_error": "In our test of r²SCAN near 300 K on 44 crystals that are bonded in three dimensions, it lay typically 13% above single crystals' measured values and 50% above polycrystals', and one in ten was off by a factor of 2."}, "notes": ["The conductivity is a mean over directions, for the perfect lattice as it is at 0 K, whether or not that survives to this temperature.", "The force constants were fitted to the forces in 76 randomly displaced supercells, with Born charges found by perturbation theory with r²SCAN.", "The strongest bonds set the cubic forces' share, which says little of a loosely held atom.", "The carriers' medians are weighted by the heat that each mode carries, and that of the free path needn't be the product of the other two. These medians follow whichever modes still carry the heat, so more scattering can raise them.", "Branches are counted from the lowest at each wavevector.", "The phonons' mesh has 686 wavevectors, and a listed mode's share of the heat is that of all its equivalent wavevectors together. The modes nearest Γ also stand for the longer waves that the mesh misses, so their shares, and those of the lowest frequencies, depend on the mesh.", "Tunnelling between branches is in the conductivity, and is left out of the shares of the heat and of the medians. Tunnelling isn't calculated again for any figure in grains, with one isotope or without four-phonon scattering.", "The grains' walls are taken to scatter every phonon.", "Wavevectors q are in the reciprocal axes of the conventional cell.", "The remaining notes are on the crystal's structure and ground state.", "In our tests on thirteen oxides of pentavalent V, the gap in r²SCAN was from 13% narrower than the measured one to 30% wider, and more often wider."], "structure": {"origin_choice": 2, "cell": {"a": 7.017, "c": 6.214}, "sites": [["Lu", "4a", 0, 0.75, 0.125], ["V", "4b", 0, 0.25, 0.375], ["O", "16h", 0, 0.0632, 0.1995]], "relaxed_in": "r²SCAN", "starting_structure": "a measured one from the Crystallography Open Database"}, "values": {"conductivity_W_per_m_K": 6.9, "conductivity_by_axis_W_per_m_K": {"a": 6.4, "b": 6.4, "c": 7.8}, "isotopically_pure_conductivity_W_per_m_K": 6.9, "conductivity_in_100_nm_grains_W_per_m_K": 4.9, "lattice_thermal_diffusivity_mm2_per_s": 2.9, "isochoric_heat_capacity_MJ_per_m3_K": 2.41, "heat_carriers": {"median_free_path_nm": 28, "median_speed_km_per_s": 2.8, "median_lifetime_ps": 8.5, "percent_of_heat_capacity_that_carries_half_the_heat": 1.6}, "frequency_below_which_heat_is_carried_cm-1": {"50%": 66, "90%": 220}, "percent_of_heat_by_frequency_cm-1": {"0 to 50": 30, "50 to 100": 43, "100 to 150": 13, "150 to 200": 4, "200 to 250": 1, "250 to 300": 1, "300 to 350": 3, "over 350": 4}, "percent_of_heat_by_branch": {"1": 32, "2": 23, "3": 19, "4": 1, "5": 3, "6": 4, "7 to 36": 17}, "modes_that_carry_the_most_heat": [{"branch": 1, "at": "q = (1/7, 0, 0)", "equivalent_wavevectors": 4, "frequency_cm-1": 13, "speed_km_per_s": 1.9, "lifetime_ps": 330, "percent_of_heat": 5.0}, {"branch": 3, "at": "q = (1/7, 0, 1/7)", "equivalent_wavevectors": 8, "frequency_cm-1": 64, "speed_km_per_s": 6.0, "lifetime_ps": 12, "percent_of_heat": 3.3}, {"branch": 3, "at": "q = (1/7, 0, 0)", "equivalent_wavevectors": 4, "frequency_cm-1": 44, "speed_km_per_s": 6.2, "lifetime_ps": 21, "percent_of_heat": 3.3}, {"branch": 3, "at": "q = (1/7, 1/7, 1/7)", "equivalent_wavevectors": 8, "frequency_cm-1": 70, "speed_km_per_s": 5.6, "lifetime_ps": 12, "percent_of_heat": 2.5}, {"branch": 1, "at": "q = (1/7, 0, 1/7)", "equivalent_wavevectors": 8, "frequency_cm-1": 26, "speed_km_per_s": 2.6, "lifetime_ps": 44, "percent_of_heat": 2.3}, {"branch": 3, "at": "q = (1/7, 1/7, 0)", "equivalent_wavevectors": 4, "frequency_cm-1": 51, "speed_km_per_s": 5.1, "lifetime_ps": 23, "percent_of_heat": 2.2}, {"branch": 2, "at": "q = (1/7, 0, 1/7)", "equivalent_wavevectors": 8, "frequency_cm-1": 40, "speed_km_per_s": 3.9, "lifetime_ps": 19, "percent_of_heat": 2.2}, {"branch": 2, "at": "q = (1/7, 0, 0)", "equivalent_wavevectors": 4, "frequency_cm-1": 19, "speed_km_per_s": 2.8, "lifetime_ps": 61, "percent_of_heat": 2.0}], "heat_capacity_weighted_anharmonic_linewidth_percent_of_frequency": 2.3, "cubic_forces_at_classical_thermal_displacements_percent_of_harmonic": 14, "four_phonon_percent_of_heat_carrying_phonons_scattering": 7, "tunnelling_percent_of_conductivity": 5}, "measured": ["Measured: thermal conductivity 7.96 W/(m K) (zircon type, along a).", "Measured: thermal conductivity 7.5 W/(m K) (single crystal, along a, undoped, approximate literature average).", "Measured: thermal conductivity 8 W/(m K) (single crystal, along c, undoped, approximate literature average).", "Measured: thermal conductivity 9.77 W/(m K) (zircon type, along c)."], "ground_state": {"method": "r²SCAN", "program": "dft", "energy_above_hull_meV_per_atom": 0, "magnetic_order": "none"}, "notes_on_the_results": {"notes": ["The conductivity would be 7% higher without four-phonon scattering, and 1% higher in the relaxation-time approximation.", "Our own correction for the longest sound waves, which phono3py's mesh samples poorly, gives 11% of the conductivity.", "A separate calculation of its harmonic spectrum, by frozen waves, found no imaginary mode at its own wavevectors."]}, "run_times": {"this_property": ["Drawing of randomly displaced supercells: 2 s on 4 vCPUs (AMD EPYC).", "r²SCAN single point, 38 runs: from 15 s (48 atoms, 4 k-points) to 77 s (48 atoms, 9 k-points) on 4 vCPUs (AMD EPYC), summing to 23 min.", "r²SCAN single point, 42 runs: from 15 s (48 atoms, 12 k-points) to 47 s (60 atoms, 9 k-points) on 16 vCPUs, summing to 17 min.", "r²SCAN DFPT permittivity and Born charges with their ground state (12 atoms, 4×4×4 k-mesh): 2.5 min on 4 vCPUs (Intel Xeon).", "phono3py and FourPhonon, phonon Boltzmann transport with three-phonon scattering and randomly sampled four-phonon processes, after a fit of force constants to given forces (12 atoms, 686 three-phonon q-points): 2.4 min on 16 vCPUs (AMD EPYC).", "Together these used 7.0 vCPU-hours."]}}